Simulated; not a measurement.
{"formula": "Fe2Ti3Nb(PO4)6", "space_group": "P1", "property": "band gap", "method": {"name": "HSE06, without phonons or spin–orbit coupling", "program": "dft", "known_error": "In our tests on 44 magnetic insulators of 3d metals, HSE06 missed the measured gap, mostly an edge of absorption, by 0.7 eV on average, and was usually too wide."}, "notes": ["Whether the gap is direct is judged in the zone of the magnetic cell, which is twice as large as the crystal's primitive cell and folds its bands.", "An atomic sphere holds only a third to three quarters of a 4d or 5d ion's spin.", "The remaining notes are on the crystal's structure and ground state.", "r²SCAN+U can choose the wrong magnetic order, or give one to a crystal that really has none.", "With a U, an order of the d orbitals can distort a crystal far more than it really does."], "caution": "Some of these results are doubtful; see the notes after them.", "values": {"band_gap_eV": 1.48, "gap_type": "direct", "least_direct_gap_eV": 1.48, "sizes_of_the_largest_moments_within_atomic_spheres_μB": {"Fe": 3.52, "Ti": 0.69, "Nb": 0.41}}, "structure": {"cell": {"a": 8.492, "b": 8.541, "c": 8.563, "alpha": 61.2, "beta": 61.34, "gamma": 61.36}, "sites": [["Fe", "1a", 0, 0, 0], ["Fe", "1a", 0.4993, 0.4986, 0.4956], ["Ti", "1a", 0.1428, 0.1442, 0.1428], ["Ti", "1a", 0.6448, 0.6446, 0.6452], ["Ti", "1a", 0.8611, 0.8579, 0.8581], ["Nb", "1a", 0.3588, 0.3579, 0.3567], ["P", "1a", 0.0407, 0.4583, 0.7557], ["P", "1a", 0.2543, 0.9486, 0.5434], ["P", "1a", 0.456, 0.7578, 0.036], ["P", "1a", 0.5481, 0.2522, 0.9506], ["P", "1a", 0.7574, 0.0387, 0.4582], ["P", "1a", 0.9481, 0.5441, 0.2534], ["O", "1a", 0.0088, 0.6122, 0.817], ["O", "1a", 0.0505, 0.2661, 0.9108], ["O", "1a", 0.0979, 0.9395, 0.7356], ["O", "1a", 0.1073, 0.4983, 0.3234], ["O", "1a", 0.1933, 0.986, 0.3862], ["O", "1a", 0.2351, 0.4391, 0.5934], ["O", "1a", 0.2617, 0.9127, 0.0467], ["O", "1a", 0.3247, 0.1072, 0.4976], ["O", "1a", 0.3903, 0.1904, 0.9883], ["O", "1a", 0.416, 0.7561, 0.5624], ["O", "1a", 0.437, 0.5963, 0.2294], ["O", "1a", 0.5028, 0.3214, 0.1088], ["O", "1a", 0.5056, 0.6856, 0.8793], ["O", "1a", 0.5671, 0.4133, 0.7594], ["O", "1a", 0.5952, 0.2331, 0.4389], ["O", "1a", 0.6107, 0.8207, 0.0025], ["O", "1a", 0.6847, 0.8808, 0.5089], ["O", "1a", 0.7417, 0.0945, 0.9429], ["O", "1a", 0.7555, 0.5628, 0.415], ["O", "1a", 0.8197, 0.0063, 0.6119], ["O", "1a", 0.8822, 0.5092, 0.6833], ["O", "1a", 0.9112, 0.0506, 0.2652], ["O", "1a", 0.9409, 0.7356, 0.0958], ["O", "1a", 0.9852, 0.3869, 0.193]], "relaxed_in": "r²SCAN+U (U = 2.5 eV on Fe and 1.4 eV on Ti)", "starting_structure": "a calculated one from the Alexandria database"}, "ground_state": {"method": "r²SCAN+U", "program": "dft", "energy_above_hull_meV_per_atom": 31, "band_gap_eV": 0.57, "magnetic_order": "antiferromagnetic", "kind_of_order_is_decided_in_this_method": false}, "notes_on_the_results": {"notes": ["HSE06 can hold up moments and open a false gap in a compound of a 4d or 5d metal that is really a metal, as many ruthenates and molybdates are.", "The remaining notes are on the crystal's structure and ground state.", "The crystal's structure is within 0.1 Å of space group R3.", "The crystal's relaxation began in space group R3 with 36 atoms in the primitive cell, and didn't keep that symmetry.", "The magnetic order is undecided, since the lowest states are too close to rank with confidence."]}, "run_times": {"this_property": ["HSE06 single point with band energies (72 atoms, 6 k-points, bands at 7 k-points, spin-polarised): 4.2 min on 32 vCPUs (AMD EPYC)."]}}